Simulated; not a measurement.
{"formula": "BaSrCa2Sb2O", "space_group": "I4mm", "property": "relaxed structure and formation energy", "method": {"name": "r²SCAN+rVV10", "program": "dft", "known_error": "On compounds with a large volume per atom in our tests, it missed measured formation enthalpies by 0.06 eV per atom and volumes by 1.7% on average. Its competing phases and elements may have used one too. Put on one zero, their energies agreed within 0.13 meV per atom in nine of ten, but about one magnetic run in fifty ended in another state."}, "notes": ["A learned potential took the relaxation's first steps, and DFT finished it. No distortion of lower symmetry was looked for, except any that an order of spins or orbitals brings, so the crystal may be unstable against one.", "The values with spin–orbit coupling rest on a further run, with no atom moved. All the others leave it out.", "The hull is built from a list of measured and predicted phases of these elements, in the same method. Most of those were relaxed by a learned potential and then loosely by DFT, which in a few left the potential's cell as it was.", "A label such as Sb1 counts that element's sites, in the structure's order.", "Our list of phases has no other structure of this formula, so none was compared.", "Without spin–orbit coupling, a narrow gap in r²SCAN+rVV10 of a compound of Sb, Te, Hg or Tl can be too wide as well as too narrow.", "With spin–orbit coupling a gap in r²SCAN+rVV10 is usually too narrow, so it needn't be nearer the real one than the gap without."], "structure": {"cell": {"a": 4.823, "c": 17.336}, "sites": [["Ba", "2a", 0, 0, 0], ["Sr", "2a", 0, 0, 0.3303], ["Ca", "4b", 0, 0.5, 0.1719], ["Sb", "2a", 0, 0, 0.5415], ["Sb", "2a", 0, 0, 0.8003], ["O", "2a", 0, 0, 0.1794]], "relaxed_in": "r²SCAN+rVV10", "before_relaxation": {"source": "a calculated one from the Open Quantum Materials Database", "space_group": "I4mm", "cell": {"a": 4.854, "c": 17.528}, "sites": [["Ba", "2a", 0, 0, 0], ["Sr", "2a", 0, 0, 0.3306], ["Ca", "4b", 0, 0.5, 0.173], ["Sb", "2a", 0, 0, 0.5423], ["Sb", "2a", 0, 0, 0.8013], ["O", "2a", 0, 0, 0.1816]]}}, "values": {"formation_energy_eV_per_atom": -1.919, "energy_above_hull_meV_per_atom": 4, "cohesive_energy_eV_per_atom": 4.35, "band_gap_eV": 0.94, "gap_is_direct": true, "least_direct_gap_eV": 0.94, "density_g_per_cm3": 4.65, "volume_Å3_per_atom": 28.81, "magnetic_order": "none", "formation_energy_with_spin_orbit_eV_per_atom": -1.919, "band_gap_with_spin_orbit_eV": 0.74, "least_direct_gap_with_spin_orbit_eV": 0.74, "dimensions_of_bonding": 3, "is_polar": true, "nearest_neighbours_Å": {"Ca–O": 2.42, "Sr–O": 2.62, "Ba–O": 3.11, "Ca–Sb": 3.28}, "neighbours": {"Ba": "1 O at 3.11 Å and 5 Sb (1 at 3.46 and 4 at 3.49 Å)", "Sr": "1 O at 2.62 Å, 5 Sb (4 at 3.45 and 1 at 3.66 Å) and 4 Ca at 3.66 Å", "Ca": "2 O at 2.42 Å (174° apart) and 4 Sb (2 at 3.28 and 2 at 3.31 Å)", "Sb1": "4 Ca at 3.31 Å, 4 Ba at 3.49 Å and 1 Sr at 3.66 Å", "Sb2": "4 Ca at 3.28 Å, 4 Sr at 3.45 Å and 1 Ba at 3.46 Å", "O": "4 Ca at 2.42 Å, 1 Sr at 2.62 Å and 1 Ba at 3.11 Å [OCa₄SrBa octahedron, angles 87 to 93°]"}, "shortest_distances_of_other_pairs_Å": {"Ca–Ca": 3.41, "Ba–Ca": 3.83}, "lowest_mixture_of_other_formulas": [{"formula": "Ba2Ca2Sb2O", "space_group": "I4/mmm", "share_of_atoms": 0.5, "formation_energy_eV_per_atom": -1.92, "structure_is_from": "OQMD"}, {"formula": "Sr2Ca2Sb2O", "space_group": "I4/mmm", "share_of_atoms": 0.5, "formation_energy_eV_per_atom": -1.924, "structure_is_from": "OQMD"}], "energy_above_that_mixture_meV_per_atom": 4}, "notes_on_the_results": {"notes": ["The formation energy is relative to bcc Ba, fcc Sr (ferromagnetic in r²SCAN+rVV10, unlike the real metal; the moments lower it by about 8 meV per atom), fcc Ca, rhombohedral Sb and O₂ molecules.", "No moments survive from a start with parallel spins.", "The band gap is direct, at the zone-boundary point k = (0, 0, 1). Here k is in the reciprocal axes of the conventional cell."]}, "run_times": {"relaxation_and_ground_state": ["The learned potential PET-MAD, first guess at the structure, which DFT may not use (7 atoms): 11 s on 4 vCPUs (Intel Xeon).", "r²SCAN+rVV10 single point, 3 runs (7 atoms): from 10 s (75 k-points, spin-polarised) to 12 s (243 k-points) on 4 vCPUs (AMD EPYC), summing to 32 s.", "r²SCAN+rVV10 relaxation (7 atoms, 75 k-points, 5 steps): 14 s on 4 vCPUs (AMD EPYC).", "r²SCAN+rVV10 single point with band energies, 4 runs (7 atoms, 75 k-points): from 9 s (bands at 6 k-points) to 18 s (bands at 50 k-points) on 4 vCPUs (AMD EPYC), summing to 49 s.", "r²SCAN+rVV10+SOC single point with band energies (7 atoms, 32 k-points, bands at 8 k-points): 19 s on 4 vCPUs (AMD EPYC).", "r²SCAN+rVV10+SOC single point with band energies (7 atoms, 32 k-points, with a search for the band edges over many further k-points): 13 s on 16 vCPUs (AMD EPYC).", "Together these used 12 vCPU-minutes."]}}